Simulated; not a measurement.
{"formula": "HfNiZn5", "space_group": "P4/mmm", "property": "orbital make-up of the electronic states", "method": {"name": "r²SCAN, with Löwdin's projections of the states", "program": "our DFT code", "known_error": "In our tests on 61 crystals, our DFT code and VASP agreed within 0.05 eV on a centre and 1 point on a share nine times in ten, but another choice of orbitals often changes a share by 10 to 60% of itself, and typically moves a centre by 0.1 eV, or by 0.3 for an early metal's d and 0.7 for a metal's p."}, "notes": ["Our DFT code projects the states on free atoms' orbitals, made orthogonal by Löwdin's method, and our own script averages over energy, so counts and shares are approximate.", "A shell's centre is the mean energy of the middle 80% of its filled states, over all its element's atoms, and its marks are the means around their 10% and 90% points. Its count includes its share of the bonds, so a formally empty shell has one too.", "In our tests against measurement (in arXiv:1505.05245 and arXiv:2007.11150), r²SCAN put the d states of Zn and Cd 1.6 to 3.2 eV too high.", "Energies are from the Fermi level, and states are counted down to −12 eV, or −17 for Hf 5d and Zn 3d. A shell may have gaps between its marks, so its centre is a mean and needn't be a level. Weight in a distant band can pull a mark far out, and the centre too.", "Densities of states are of both spins, and are converged to about 5%, except beside narrow peaks and in dips. Those at the Fermi level are averaged over about 0.1 eV, so beside a steep edge they take in its tail.", "These states are calculated without spin–orbit coupling, which would split Hf 5d."], "caution": "Some of these results are doubtful; see the notes after them.", "structure": {"cell": {"a": 4.141, "c": 6.248}, "sites": [["Hf", "1a", 0, 0, 0], ["Ni", "1b", 0, 0, 0.5], ["Zn", "1c", 0.5, 0.5, 0], ["Zn", "4i", 0, 0.5, 0.2968]], "relaxed_in": "r²SCAN", "starting_structure": "a calculated one from the Alexandria database"}, "values": {"filled_shells": {"Hf 5d": {"electrons_per_atom": 4.1, "centre_eV": -2.03, "lower_mark_eV": -6.2, "upper_mark_eV": -0.3}, "Ni 3d": {"electrons_per_atom": 9.1, "centre_eV": -1.83, "lower_mark_eV": -3.0, "upper_mark_eV": -1.0}, "Zn 3d": {"electrons_per_atom": 10.0, "centre_eV": -7.21, "lower_mark_eV": -7.7, "upper_mark_eV": -6.7}}, "states_at_the_fermi_level_per_eV_per_atom": 0.35, "mean_states_per_eV_per_atom_in_ranges_from_the_fermi_level": {"−1.5 to 0 eV": 0.62, "−0.3 to 0 eV": 0.4, "0 to 0.3 eV": 0.35, "0 to 1.5 eV": 0.31}, "shares_at_the_fermi_level_percent": {"Hf 5d": 39, "Ni 3d": 16, "Zn 3d": 2, "the rest": 43}, "states_at_the_fermi_level_per_eV_per_atom_of_its_element": {"Hf 5d": 0.97, "Ni 3d": 0.38, "Zn 3d": 0.009}}, "ground_state": {"method": "r²SCAN", "program": "our DFT code", "energy_above_hull_meV_per_atom": 37, "magnetic_order": "none"}, "notes_on_the_results": {"notes": ["Within 1.5 eV of the Fermi level the density of states, per eV and atom and averaged over about 0.1 eV, is highest (1.40) at the lower end of that range. Within 1.5 eV of the Fermi level it is lowest (0.17) at the upper end of that range.", "The rest of the states lies in shells that aren't named, such as most elements' outer s, or in no orbital, as between the atoms. At the Fermi level it is so large that the named shells are a poor description. Most metals' empty p shells aren't projected on, so their neighbours' counts and shares take in part of that weight."]}, "run_times": {"this_property": ["Our DFT code, r²SCAN single point with density of states (7 atoms, 486 k-points, 2,816-point k-mesh for the density of states): 39 s on 4 vCPUs (AMD EPYC)."]}}